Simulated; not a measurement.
{"formula": "ZnGaON", "space_group": "Pca2_1", "property": "band gap", "method": {"name": "HSE06, without phonons or spin–orbit coupling, but for the values that name the coupling", "program": "dft", "known_error": "In our tests on 150 semiconductors to which it gave 1 to 4 eV, HSE06 missed the measured gap by 0.3 eV on average, and was up to about 1 eV too narrow in ionic ones."}, "values": {"band_gap_eV": 2.68, "gap_type": "direct", "valence_top_at": "Γ", "conduction_bottom_at": "Γ", "least_direct_gap_eV": 2.68, "band_gap_with_spin_orbit_eV": 2.68}, "structure": {"cell": {"a": 5.561, "b": 6.41, "c": 5.206}, "sites": [["Zn", "4a", 0.0793, 0.1336, 0], ["Ga", "4a", 0.0875, 0.6168, 0.0008], ["O", "4a", 0.0736, 0.1325, 0.3904], ["N", "4a", 0.0905, 0.6184, 0.3695]], "relaxed_in": "r²SCAN", "starting_structure": "a calculated one from the Open Quantum Materials Database"}, "ground_state": {"method": "r²SCAN", "program": "dft", "energy_above_hull_meV_per_atom": 10, "band_gap_eV": 1.72, "magnetic_order": "none"}, "notes_on_the_results": {"notes": ["Spin–orbit coupling doesn't change the gap in r²SCAN on this structure, and so is taken not to change HSE06's.", "The remaining notes are on the crystal's structure and ground state.", "The crystal lies 10 meV per atom above another structure of this formula, one from our own calculations in space group P3m1."]}, "run_times": {"this_property": ["HSE06 single point (16 atoms, 54 k-points): 40 s on 16 vCPUs (AMD EPYC).", "r²SCAN+SOC single point with band energies (16 atoms, 48 k-points, with a search for the band edges): 2.6 min on 16 vCPUs (AMD EPYC).", "Together these used 52 vCPU-minutes.", "Of these, the runs added for a study of the band edges with spin–orbit coupling used 41 vCPU-minutes."]}}